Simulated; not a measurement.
{"title": "The residual resistivity of MoSi2 (C11b) with O between the sites, 12.2 for each 100 of all its sites", "composition, at.%": {"Mo": 29.7, "Si": 59.4, "O": 10.8}, "the perfect crystal": "MoSi2 (C11b), I4/mmm (139)", "series": ["The residual resistivity of MoSi2 (C11b) with O between the sites", "The residual resistivity of MoSi2 (C11b) with defects, about 12 for each 100 of all the crystal's sites", "The residual resistivity of conductors with O between the sites, about 12 for each 100 of all the crystal's sites"], "method": "The Kubo–Greenwood formula, summed by our own script on the levels and velocities of plane-wave PAW DFT in VASP 6.6.1, in r²SCAN, PBEsol and LDA, all on structures that PBEsol relaxed at 520 eV on 2×2×2 k-points. Each method has one self-consistent run on each cell, on 8 other inequivalent k-points, at 400 eV, with a Gaussian smearing of 0.1 eV and the PBE PAW datasets O, Si and Mo. The runs have no spin, and no moments were tried. A periodic cell conducts perfectly by itself, so each one's conductivity, as a mean over directions, was summed with an added scattering rate η of 0.1 to 0.5 eV (a Lorentzian's half width), and fitted to 1/(ρ + aη) + cη. The result is the cells' mean ρ, and the extrapolation is our own. The atoms are at rest, so it leaves out phonons, as well as grain boundaries, surfaces, spin–orbit coupling and localisation beyond the cell.", "structures found by": "Three supercells of different shapes each had 63 Mo and 126 Si sites. In each, 23 O atoms were put at random, but at least 2.45 Å apart, on images of one place. That place is the lowest that the learned potential PET-MAD found for a lone one, by relaxing it from 8 holes and points between neighbours. Each cell was shaken and relaxed on PET-MAD, and PBEsol then relaxed its atoms and its cell. The disorder is frozen in, and wasn't annealed. We didn't calculate whether the crystal would hold so much, or would hold it in this form, so a real film may instead have other defects, clusters or a second phase.", "our tests": "We compared about 680 of our results with about 3 defects for each 100 sites, in PBEsol, with the dilute limit by another method and program, which they needn't match exactly. In hosts with ample carriers, about 530 defects with no spin gave a median of 0.99 times that limit, with four fifths between 0.78 and 1.22 times, and all between 0.3 and 2.5. Another 70 weak scatterers, whose limit is under 5 µΩ·cm, gave 0.8 to 2.3 times, and 34 that were run with spin 0.2 to 1.9. In semimetals and other hosts with few carriers, 46 gave 0.1 to 3.3 times. That leaves out the cases that we call unresolved and ten whose guests lay in another place, and no larger amount was compared. The functionals share these errors, so their spread is no bound on them.", "lab check": "This method narrowly passed its lab check on crystals. r²SCAN (or PBEsol, for three with moments) was off by a factor of 1.32 on average, where our limit for passing is 1.35, against the measured residual resistivities of 21 crystals with 2 to 26% of vacancies or solutes. It gave 0.6 to 1.3 times the measured value, but 3.5 times for one nitride whose perfect crystal is unstable. It put in the right order all ten pairs that differ only in amount, and whose measured values differ by over 20%. None had interstitials or exchanged atoms, and none was of NiAl, TiN, Ru, Mo, Rh or Ir.", "doubts": ["Some of these results are doubtful; see the notes after them."], "results": {"r²SCAN": {"the residual resistivity, in µΩ·cm": 1090, "the same from each cell alone, µΩ·cm": [874, 1060, 1340], "the same from η of 0.2 to 0.6 eV, µΩ·cm": 1030, "the same for the perfect crystal, which should give zero, µΩ·cm": 3.7, "states at the Fermi level, per eV and atom": 0.14, "the perfect crystal's states there": 0.068}, "PBEsol": {"the residual resistivity, in µΩ·cm": 883, "the same from each cell alone, µΩ·cm": [760, 892, 997], "the same from η of 0.2 to 0.6 eV, µΩ·cm": 843, "the same for the perfect crystal, which should give zero, µΩ·cm": 3.2, "states at the Fermi level, per eV and atom": 0.17, "the perfect crystal's states there": 0.081}, "LDA": {"the residual resistivity, in µΩ·cm": 873, "the same from each cell alone, µΩ·cm": [752, 883, 985], "the same from η of 0.2 to 0.6 eV, µΩ·cm": 833, "the same for the perfect crystal, which should give zero, µΩ·cm": 3.1, "states at the Fermi level, per eV and atom": 0.17, "the perfect crystal's states there": 0.082}}, "the methods' range, as % of their mean": 23, "the resistivity over the number of defects for each 100 of all the sites, µΩ·cm": {"r²SCAN": 90, "PBEsol": 73, "LDA": 72}, "each element's rough share of the states at the Fermi level within the atoms' spheres, in r²SCAN, %": {"Mo": 83, "Si": 13, "O": 4}, "the relaxed cells, in PBEsol": {"density, g/cm³": 6.03, "the perfect crystal's density, g/cm³": 6.35, "swelling over the perfect crystal with as many sites, % by volume (unsure by 0.5 points or more)": 9.4, "a guest's mean number of host atoms within 1.25 times its distance from the second nearest": {"Si": 2.2, "Mo": 1.8}, "the largest principal strain of any cell against the perfect crystal, at equal volumes, % (unsure by up to 2 points)": 3.5, "rms move of the atoms from their sites, Å": 0.27, "shortest and typical distance from an atom of the first element to the nearest of the second, Å": {"O–O": [2.24, 2.61], "O–Mo": [2.01, 2.11], "O–Si": [1.65, 1.76], "Mo–Mo": [2.84, 3.1], "Mo–Si": [2.39, 2.5], "Si–Si": [2.32, 2.55]}}, "the first cell": {"vectors, Å": [[-11.228, 4.937, 4.11], [6.431, 9.933, 8.189], [1.634, 8.299, -12.334]], "atoms, Å": [["O", 3.36, 14.89, -0.99], ["O", -9.55, 4.89, 3.24], ["O", 1.77, 16.57, -5.23], ["O", 1.66, 10.75, -0.85], ["O", -0.07, 15.27, 1.05], ["O", -3.14, 18.13, -1.07], ["O", 0.13, 11.75, 0.84], ["O", -3.94, 8.53, -6.95], ["O", -1.13, 10.97, -5.81], ["O", -4.95, 6.59, 4.93], ["O", -1.48, 4.13, 0.1], ["O", -1.93, 8.86, -5.76], ["O", -1.63, 16.51, -3.42], ["O", -3.08, 5.81, 3.94], ["O", -4.73, 9.99, -0.78], ["O", 6.47, 14.86, 0.93], ["O", -1.44, 16.58, 3.18], ["O", -5.52, 16.55, 2.72], ["O", -4.81, 13.41, 5.09], ["O", -6.77, 13.65, 1.67], ["O", -3.39, 5.03, -0.67], ["O", -1.49, 18.8, 2.42], ["O", 1.53, 9.83, 5.03], ["Si", 1.63, 8.19, -9.67], ["Si", 1.61, 8.19, -6.93], ["Si", -3.2, 3.23, 2.53], ["Si", -1.52, 11.42, -7.39], ["Si", -1.61, 5.27, -1.27], ["Si", -1.52, 5.26, 1.46], ["Si", 0.01, 6.71, -5.18], ["Si", 0.1, 6.69, -2.63], ["Si", 1.76, 11.39, -9.73], ["Si", 1.74, 11.46, -7.05], ["Si", 1.54, 4.91, -1.2], ["Si", 1.57, 4.85, 1.32], ["Si", -6.32, 13.06, -5.46], ["Si", -6.37, 13.15, -2.87], ["Si", -6.37, 6.63, 2.75], ["Si", -4.91, 14.83, -6.73], ["Si", -4.8, 8.26, -1.28], ["Si", -4.88, 8.42, 1.47], ["Si", -3.5, 9.56, -5.5], ["Si", -2.96, 10.02, -2.79], ["Si", -3.14, 13.01, -5.46], ["Si", -3.07, 13.22, -2.83], ["Si", -3.16, 7.11, 2.74], ["Si", -3.18, 6.85, 5.39], ["Si", -1.52, 8.33, -1.27], ["Si", -1.49, 8.38, 1.48], ["Si", 0.33, 10.0, -5.69], ["Si", 0.03, 9.92, -2.84], ["Si", 0.18, 13.22, -5.7], ["Si", -0.06, 13.38, -2.93], ["Si", 0.07, 6.55, 2.73], ["Si", -0.08, 6.41, 5.18], ["Si", 1.67, 8.2, -1.32], ["Si", 1.65, 8.22, 1.45], ["Si", 3.29, 9.87, -5.57], ["Si", 3.32, 9.99, -2.96], ["Si", 3.28, 13.15, -5.68], ["Si", 3.41, 13.12, -3.2], ["Si", 3.17, 6.48, 2.73], ["Si", 3.26, 6.47, 5.33], ["Si", -7.99, 11.6, -1.32], ["Si", -8.14, 11.49, 1.43], ["Si", -6.34, 16.48, -5.48], ["Si", -6.35, 16.37, -2.89], ["Si", -6.45, 10.01, 2.79], ["Si", -6.46, 9.88, 5.46], ["Si", -4.71, 11.67, -1.5], ["Si", -4.75, 11.51, 1.38], ["Si", -4.71, 8.48, 6.8], ["Si", -3.29, 16.22, -2.84], ["Si", -3.17, 10.05, 2.78], ["Si", -3.19, 10.1, 5.45], ["Si", -1.4, 11.62, -1.4], ["Si", -1.55, 11.72, 1.53], ["Si", -1.63, 8.37, 6.68], ["Si", 0.14, 16.62, -2.99], ["Si", 0.16, 9.79, 2.81], ["Si", -0.18, 10.26, 5.49], ["Si", 1.61, 12.15, -1.74], ["Si", 1.7, 11.79, 1.68], ["Si", 3.48, 16.25, -5.61], ["Si", 3.12, 16.71, -2.99], ["Si", 3.19, 9.95, 2.82], ["Si", 3.26, 9.91, 5.55], ["Si", 4.05, 11.74, -1.34], ["Si", 4.81, 11.66, 1.51], ["Si", 6.4, 16.51, -5.55], ["Si", 6.39, 16.58, -2.86], ["Si", -6.45, 13.34, 3.25], ["Si", -6.57, 13.17, 5.73], ["Si", -4.77, 14.7, -1.47], ["Si", -4.71, 14.84, 1.15], ["Si", -4.87, 18.09, -1.58], ["Si", -4.49, 18.23, 1.22], ["Si", -4.91, 11.49, 6.89], ["Si", -4.84, 11.72, 9.39], ["Si", -3.39, 13.3, 2.79], ["Si", -3.12, 13.31, 5.64], ["Si", -1.67, 14.78, -1.4], ["Si", -1.63, 14.53, 1.45], ["Si", -1.42, 18.5, -1.69], ["Si", -1.66, 18.2, 0.83], ["Si", -1.67, 11.73, 6.89], ["Si", -1.54, 11.74, 9.45], ["Si", -0.06, 13.36, 3.06], ["Si", -0.05, 13.3, 5.56], ["Si", 1.69, 14.98, -1.67], ["Si", 1.6, 14.93, 1.66], ["Si", 1.58, 18.27, -1.56], ["Si", 0.87, 17.97, 1.23], ["Si", 1.54, 11.7, 6.88], ["Si", 1.57, 11.56, 9.5], ["Si", 3.24, 13.31, 3.0], ["Si", 3.24, 13.11, 5.54], ["Si", 5.03, 14.81, -1.62], ["Si", 4.77, 15.01, 1.65], ["Si", 4.72, 18.1, -1.56], ["Si", -1.5, 8.37, -7.33], ["Si", 4.82, 11.54, 6.87], ["Si", 0.02, 9.82, -11.02], ["Si", 6.4, 13.16, 3.08], ["Si", -0.01, 3.27, -2.59], ["Si", -4.8, 15.09, 7.03], ["Si", -4.96, 14.84, 9.54], ["Si", -3.1, 16.43, 2.53], ["Si", -3.22, 16.65, 5.64], ["Si", -3.22, 13.16, 10.79], ["Si", -7.97, 11.58, -6.87], ["Si", -1.61, 14.98, 6.94], ["Si", -7.87, 5.0, 1.28], ["Si", 0.31, 16.7, 3.09], ["Si", -6.54, 6.72, -2.53], ["Si", -6.44, 3.29, 2.66], ["Si", -4.7, 11.46, -6.86], ["Si", -5.0, 5.04, -1.34], ["Si", -4.81, 5.0, 1.48], ["Si", -3.24, 6.59, -5.13], ["Si", -3.19, 6.79, -2.61], ["Si", -3.17, 19.93, 2.64], ["Si", -9.55, 9.94, -2.48], ["Si", -9.5, 6.6, 2.69], ["Si", -7.86, 14.72, -6.82], ["Si", -8.04, 8.3, -1.16], ["Si", -7.99, 8.3, 1.46], ["Si", -6.43, 9.97, -5.43], ["Si", -6.54, 9.95, -2.73], ["Mo", 7.85, 18.15, -4.15], ["Mo", -3.31, 3.03, 0.01], ["Mo", -1.61, 4.93, -3.83], ["Mo", -0.09, 6.71, -8.43], ["Mo", 0.26, 2.94, 0.02], ["Mo", 1.56, 5.01, -4.03], ["Mo", -6.13, 13.16, -8.06], ["Mo", -6.36, 6.7, 0.07], ["Mo", -4.82, 8.35, -3.77], ["Mo", -3.3, 9.93, -8.48], ["Mo", -3.26, 12.94, -8.29], ["Mo", -3.22, 6.92, 0.26], ["Mo", -1.57, 8.16, -3.82], ["Mo", 0.18, 9.78, -8.39], ["Mo", 0.28, 12.88, -8.46], ["Mo", 0.05, 6.74, 0.08], ["Mo", 1.66, 8.33, -4.1], ["Mo", -7.91, 14.74, -4.18], ["Mo", 3.33, 13.11, -8.3], ["Mo", 3.18, 6.59, 0.09], ["Mo", -8.08, 11.51, -4.09], ["Mo", -7.94, 8.16, 4.13], ["Mo", -6.6, 9.97, 0.19], ["Mo", -4.75, 11.48, -4.09], ["Mo", -4.79, 8.55, 4.07], ["Mo", -2.83, 10.05, 0.17], ["Mo", -1.51, 11.69, -3.95], ["Mo", -1.54, 8.54, 4.17], ["Mo", 0.12, 9.76, -0.03], ["Mo", 1.68, 11.59, -4.3], ["Mo", 1.63, 7.96, 4.06], ["Mo", 3.19, 9.95, 0.32], ["Mo", -6.29, 16.41, -0.3], ["Mo", 4.75, 8.28, 4.1], ["Mo", -6.34, 13.13, -0.29], ["Mo", -4.71, 14.78, -4.21], ["Mo", -4.72, 18.09, -4.13], ["Mo", -4.88, 11.53, 4.04], ["Mo", -3.14, 13.17, -0.02], ["Mo", -1.52, 14.72, -4.56], ["Mo", -3.22, 10.21, 8.11], ["Mo", -1.69, 11.75, 4.17], ["Mo", 0.14, 13.53, -0.38], ["Mo", 1.71, 14.73, -4.16], ["Mo", -0.05, 10.16, 8.15], ["Mo", 1.54, 11.77, 4.16], ["Mo", 3.23, 13.34, 0.48], ["Mo", 4.97, 14.77, -4.26], ["Mo", 3.1, 9.83, 8.05], ["Mo", 4.75, 11.54, 4.2], ["Mo", -4.73, 18.07, 3.85], ["Mo", -4.7, 15.24, 4.06], ["Mo", -3.09, 16.28, 0.02], ["Mo", -3.23, 13.37, 8.21], ["Mo", -1.66, 14.82, 4.36], ["Mo", -0.05, 16.65, -0.56], ["Mo", 0.03, 13.31, 8.18], ["Mo", 1.59, 14.98, 4.33], ["Mo", 3.14, 16.58, 0.34], ["Mo", -3.16, 20.08, -0.06], ["Mo", -3.17, 16.56, 8.37], ["Mo", -1.7, 18.3, 4.47], ["Mo", 0.0, 19.97, -0.2]]}, "notes_on_the_results": {"doubts": ["In r²SCAN the cells have so few levels near the Fermi level that the extrapolation is doubtful.", "Above about 300 µΩ·cm, localisation and the functionals' too small gaps matter, so the true value may be far higher. It may even be an insulator, for which this method gives a finite value too.", "The perfect crystal has few or slow carriers, which so few k-points sample poorly, so with few or weak defects the value may be off severalfold.", "A cell changed its shape by 4%, which a film's surroundings might not allow.", "A relaxation stopped early, with forces of up to 0.11 eV/Å and pressures of up to 0.0 GPa."]}, "run_times": ["relaxations with the learned potential PET-MAD, and not DFT, 5 runs (55 to 212 atoms): 49 to 626 s each on 4 vCPUs (AMD EPYC, Intel Xeon).", "PBEsol relaxation, in VASP, 11 runs (189 to 212 atoms): 452 to 6,016 s each on 32 vCPUs (AMD EPYC, Intel Xeon).", "r²SCAN single point with optical matrix elements, in VASP, 6 runs (189 to 212 atoms): 786 to 2,494 s each on 32 vCPUs (AMD EPYC, Intel Xeon).", "PBEsol single point with optical matrix elements, in VASP, 6 runs (189 to 212 atoms): 514 to 2,624 s each on 32 vCPUs (AMD EPYC).", "LDA single point with optical matrix elements, in VASP, 6 runs (189 to 212 atoms): 697 to 1,596 s each on 32 vCPUs (AMD EPYC, Intel Xeon)."]}